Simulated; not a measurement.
{"conductor": "TiSi2 (C54)", "space_group": "Fddd", "boundary": "(113) twin boundary", "disorientation_deg": 69, "guest": "Cl in place of Si", "series": ["The resistance that guests add to the (113) twin boundary of TiSi2 (C54)", "The resistance that Cl adds to conductors' grain boundaries"], "method": "Landauer transmission at zero bias between two semi-infinite perfect crystals, from plane-wave PAW DFT in our DFT code, in r²SCAN, PBEsol and LAK (the meta-GGA of Lebeda, Aschebrock and Kümmel), all on one structure. The junction's potential comes from a slab of 128 atoms, with about 15 Å or more of each crystal, k-points that span 38 Å or more, a Gaussian smearing of 0.1 eV and no search for lower electronic states. Each crystal's potential comes from a bulk run of its own. The plane waves fade out smoothly around 360 eV in r²SCAN, 390 eV in PBEsol and 570 eV in LAK. The conductance per area, G, is averaged over the electrons' energies at 300 K, with the atoms at rest, and is summed over 898 inequivalent k-points in r²SCAN, which the program refined. With G₁ and G₂ the perfect crystals' ballistic conductances, the specific resistance is 1/G − (1/G₁ + 1/G₂)/2, a formula that takes the arriving electrons' directions to be randomised. 1 fΩ m² is 10⁻¹⁵ Ω m². Those sizes and methods are of the cell with 2.79 guests per nm². The clean boundary has the same cutoffs, in its own repeat.", "structure_found_by": "The clean boundary is flat, ordered and at 0 K. 7,218 trials on interatomic potentials, ranked by the learned potential PET-MAD, proposed its forms, at the crystal's own composition. r²SCAN relaxed the best in a periodic bicrystal, whose boundaries are about 14 Å apart, and this is the lowest that ended soundly, or the simplest that ties with it. It was then set between two perfect crystals at r²SCAN's lattice, which were held at the offset of that bicrystal's grains, and r²SCAN relaxed the 20 Å between them again, in a slab with about 7 Å or more of each. At 1.4 guests per nm², a learned potential proposed the guest's sites, r²SCAN relaxed 6 of them, and the lowest sound one was taken. Each denser cell starts from that site in a smaller repeat, with no new search, so it needn't be the lowest form at its coverage, and whether it would form wasn't calculated. Every cell was relaxed as a bicrystal with guests at one of its two boundaries, whose grains could part and slide, and then between perfect crystals as the clean one was. The guests are an ordered array, and not a random one. The dilute guest had no moment over 0.1 μB, so no cell has spin.", "tests": "On 15 ordered grain boundaries in 11 conductors, 25 Å of each crystal in the slab changed the resistance by at most 0.5%. Relaxing a region about 10 Å thicker around each of those boundaries changed its resistance by at most 2%. As a second code, SIESTA with TBtrans repeated 200 of our smaller ordered boundaries in PBEsol, on the same structures and by the same formula. Of those, 95 had a guest, and 183 were drawn at random. It gave no result on 2 more. Our DFT code's whole resistance differed from SIESTA's by a median 1.3%, and by at most 20%. In seven null tests, in which the guest was the host's own atom in a shaken supercell, the resistance came within 1.5% of the clean boundary's, and our margin for a real change is twice that. Without the refined run, what the guests add in the main method moved by a median 0.2% of the clean boundary's resistance, and by at most 3%, in 51 cells of 19 cases. A null test at copper's coherent twin was then 3.6% off, so without that run the margin is 7% at a boundary that reflects under a tenth.", "lab_check": "We found no usable measurement of what a known amount of an impurity adds to a boundary's resistance. On elemental metals' clean boundaries this method missed its lab check, as in earlier studies, since real polycrystals resisted up to several times as much.", "the_dilute_site": {"about": "In r²SCAN, PBEsol and RPBE, on r²SCAN's structures, scaled to each method's lattice, at a fixed length and at 0 K. A negative energy favours the boundary over the guest's lowest such site in the bulk. In 20 tests, twice the area moved such an energy by about 0.04 eV on average (3 to 6% of the mean size), and by 0.2 eV at most. The lab check above isn't of these energies.", "sort": "in place of Si", "distance_from_the_boundary's_plane_A": 1.14, "segregation_energy_eV": {"r²SCAN": -0.94, "PBEsol": -0.75, "RPBE": -0.9}}, "by_coverage": [{"guests_per_nm2": 1.4, "guests'_spacing_along_their_rows_and_between_those_A": [8.3, 8.6], "doubts": ["Some of these results are doubtful; see the notes after them."], "results": {"r²SCAN": {"specific_resistance_fOhm_m2": 2.07, "conductance_per_fOhm_m2": 0.2678, "perfect_crystal's_ballistic_conductance_per_fOhm_m2": 0.601, "percent_of_channels_reflected": 55.4, "program's_estimate_of_the_k_sum's_error_in_the_conductance_percent": 0.8}, "PBEsol": {"specific_resistance_fOhm_m2": 2.07, "conductance_per_fOhm_m2": 0.2679, "perfect_crystal's_ballistic_conductance_per_fOhm_m2": 0.601, "percent_of_channels_reflected": 55.4, "program's_estimate_of_the_k_sum's_error_in_the_conductance_percent": 0.7}, "LAK": {"specific_resistance_fOhm_m2": 2.05, "conductance_per_fOhm_m2": 0.2698, "perfect_crystal's_ballistic_conductance_per_fOhm_m2": 0.604, "percent_of_channels_reflected": 55.4, "program's_estimate_of_the_k_sum's_error_in_the_conductance_percent": 0.8}}, "clean_boundary's_specific_resistance_fOhm_m2": {"r²SCAN": 1.67, "PBEsol": 1.66, "LAK": 1.66}, "added_resistance_fOhm_m2": {"r²SCAN": 0.4, "PBEsol": 0.41, "LAK": 0.39}, "added_as_percent_of_the_clean": {"r²SCAN": 24, "PBEsol": 25, "LAK": 24}, "agreement": "All 3 methods with a value have it raise the resistance, by 24% to 25%.", "in_r²SCAN": {"guest's_neighbours_within_1.25_times_its_shortest_bonds_A": {"Ti": [2.53, 2.57, 2.72, 2.86], "Si": [2.72, 2.91, 2.94, 2.95]}, "widening_over_the_clean_boundary_A": 0.05, "grains'_slide_from_the_start_A": 0.02, "largest_change_in_a_distance_under_3.5_A_from_the_start_A": 0.05, "guest's_Bader_charge_e": -0.77}, "notes_on_the_results": {"doubts": ["In r²SCAN and PBEsol and LAK this cell or the clean one lacks the second, refined self-consistent run, so their difference is less sure."]}}, {"guests_per_nm2": 2.79, "guests'_spacing_along_their_rows_and_between_those_A": [4.8, 7.5], "doubts": ["Some of these results are doubtful; see the notes after them."], "results": {"r²SCAN": {"specific_resistance_fOhm_m2": 2.43, "conductance_per_fOhm_m2": 0.2443, "perfect_crystal's_ballistic_conductance_per_fOhm_m2": 0.6, "percent_of_channels_reflected": 59.3, "program's_estimate_of_the_k_sum's_error_in_the_conductance_percent": 0.7}, "PBEsol": {"specific_resistance_fOhm_m2": 2.37, "conductance_per_fOhm_m2": 0.2474, "perfect_crystal's_ballistic_conductance_per_fOhm_m2": 0.6, "percent_of_channels_reflected": 58.8, "program's_estimate_of_the_k_sum's_error_in_the_conductance_percent": 0.7}, "LAK": {"specific_resistance_fOhm_m2": 2.42, "conductance_per_fOhm_m2": 0.2453, "perfect_crystal's_ballistic_conductance_per_fOhm_m2": 0.604, "percent_of_channels_reflected": 59.4, "program's_estimate_of_the_k_sum's_error_in_the_conductance_percent": 0.7}}, "clean_boundary's_specific_resistance_fOhm_m2": {"r²SCAN": 1.67, "PBEsol": 1.66, "LAK": 1.66}, "added_resistance_fOhm_m2": {"r²SCAN": 0.76, "PBEsol": 0.72, "LAK": 0.76}, "added_as_percent_of_the_clean": {"r²SCAN": 45, "PBEsol": 43, "LAK": 46}, "agreement": "All 3 methods with a value have it raise the resistance, by 43% to 46%.", "in_r²SCAN": {"guest's_neighbours_within_1.25_times_its_shortest_bonds_A": {"Ti": [2.5, 2.57, 2.77, 2.87], "Si": [2.74, 2.78, 2.79, 2.88]}, "widening_over_the_clean_boundary_A": 0.16, "grains'_slide_from_the_start_A": 0.14, "largest_change_in_a_distance_under_3.5_A_from_the_start_A": 0.18, "guest's_Bader_charge_e": -0.77}, "notes_on_the_results": {"doubts": ["In r²SCAN and PBEsol and LAK this cell or the clean one lacks the second, refined self-consistent run, so their difference is less sure."]}}], "the_boundary": {"about": "In r²SCAN, for the clean boundary in the periodic bicrystal. A bond joins unlike atoms within 3.47 Å. An atom is disturbed if its neighbours lie, as a root mean square, over a tenth of the shortest bond from their places in either grain.", "lattice_constants_A": [4.779, 8.228, 8.521], "energy_J_m2": 1.369, "excess_volume_A3_per_A2": 0.21, "repeat's_area_A2": 35.8, "the_boundary's_plane_is": "no mirror or glide plane", "disturbed_atoms_per_nm2": 33.5, "net_bonds_missing_per_nm2": 5.6, "shortest_distances_A": {"bicrystal": {"Si–Si": 2.27, "Si–Ti": 2.44, "Ti–Ti": 3.12}, "bulk": {"Si–Si": 2.52, "Si–Ti": 2.55, "Ti–Ti": 3.19}}}, "structure_at_2.79_guests_per_nm2": {"guest's_place_among_the_atoms_between_counted_from_0": 28, "repeat_in_the_plane_A": [[4.7576, 0.0, 0.0], [-1.1574, 7.5218, 0.0]], "lower_crystal": {"fills_the_heights_below_A": 4.01, "vectors_A": [[-4.7576, 0.0, 0.0], [1.1574, -7.5218, 0.0], [-2.3574, 3.4055, 2.3408]], "atoms_A": [["Ti", 4.764, 3.458, 8.984], ["Ti", 5.942, 2.962, 6.058], ["Si", 8.277, 1.913, 2.752], ["Si", 5.965, 3.02, 3.512], ["Si", 8.344, 1.813, 5.268], ["Si", 3.541, 4.111, 6.848]]}, "atoms_between_A": [["Ti", 3.564, 4.17, 4.301], ["Si", 1.141, 0.704, 4.504], ["Si", 1.161, 5.317, 5.091], ["Si", 3.585, 1.811, 5.261], ["Si", 3.607, 6.425, 5.851], ["Ti", 1.189, 2.961, 6.053], ["Ti", 2.364, 0.047, 6.641], ["Si", 3.546, 4.112, 6.853], ["Si", -0.034, 1.2, 7.424], ["Si", 1.232, 5.207, 7.612], ["Si", 2.409, 2.311, 8.18], ["Ti", 3.586, 6.37, 8.391], ["Ti", 0.005, 3.453, 9.008], ["Si", 2.345, -0.001, 9.18], ["Si", 2.359, 4.615, 9.801], ["Si", 0.041, 1.092, 9.949], ["Si", 0.055, 5.72, 10.516], ["Ti", 2.383, 2.266, 10.709], ["Ti", 2.417, 6.818, 11.315], ["Si", -0.024, 3.453, 11.603], ["Si", 1.237, 0.481, 12.072], ["Si", 2.459, 4.414, 12.441], ["Si", 3.707, 1.489, 12.663], ["Ti", -0.042, 5.67, 13.028], ["Si", 2.331, 6.648, 13.798], ["Ti", 1.173, 2.633, 13.861], ["Si", 3.541, 1.692, 14.903], ["Si", 1.185, 4.97, 15.091], ["Cl", 1.129, 0.439, 15.554], ["Ti", 3.579, 4.041, 15.715], ["Ti", 2.52, 6.911, 16.344], ["Si", 1.286, 2.999, 16.62], ["Si", 0.081, 5.634, 17.25], ["Si", 3.486, 1.761, 17.381], ["Si", 2.443, 4.639, 17.963], ["Ti", 1.176, 0.597, 18.051], ["Ti", 0.038, 3.477, 18.737], ["Si", 2.451, 6.962, 18.896], ["Si", 2.413, 2.325, 19.545], ["Si", -0.002, 5.833, 19.726], ["Si", -0.017, 1.222, 20.263], ["Ti", 2.4, 4.702, 20.489], ["Ti", 2.393, 0.074, 21.053], ["Si", 0.054, 3.534, 21.275], ["Si", 3.621, 6.451, 21.867], ["Si", 2.356, 2.426, 22.044], ["Si", 1.179, 5.343, 22.62], ["Ti", 0.003, 1.285, 22.811], ["Ti", 3.582, 4.194, 23.401], ["Si", 2.404, 0.136, 23.607], ["Si", 1.221, 3.043, 24.202], ["Si", 3.559, 6.553, 24.373]], "upper_crystal": {"fills_the_heights_above_A": 24.662, "vectors_A": [[4.7576, 0.0, 0.0], [-1.1574, 7.5218, 0.0], [2.3574, -3.4055, 2.3408]], "atoms_A": [["Ti", -1.177, 4.194, 23.403], ["Ti", -2.355, 4.69, 20.477], ["Si", -4.69, 5.74, 17.171], ["Si", -2.378, 4.633, 17.932], ["Si", -4.757, 5.839, 19.687], ["Si", 0.046, 3.541, 21.267]]}}, "run_times": ["r²SCAN relaxation between two leads, in our DFT code (88 atoms): 13 s on one H200.", "r²SCAN relaxation of a bicrystal and its third vector, in our DFT code, 2 runs (144 atoms): 86 to 223 s each on 32 vCPUs (AMD EPYC, AMD EPYC 9755).", "r²SCAN relaxation between two leads, in our DFT code, 2 runs (88 to 176 atoms): 154 to 177 s each on 32 vCPUs (AMD EPYC 9755, Intel Xeon).", "r²SCAN transmission in our DFT code, 3 runs (128 to 256 atoms): 2,048 to 5,395 s each on 32 vCPUs (AMD EPYC 9755, Intel Xeon).", "PBEsol transmission in our DFT code, 3 runs (128 to 256 atoms): 1,205 to 5,500 s each on 32 vCPUs (Intel Xeon).", "LAK transmission in our DFT code, 3 runs (128 to 256 atoms): 1,439 to 7,908 s each on 32 vCPUs (AMD EPYC, Intel Xeon).", "r²SCAN relaxation of a bicrystal and its third vector, in our DFT code, 2 runs (72 atoms): 75 to 127 s each on 16 vCPUs (AMD EPYC 9755, Intel Xeon 6975P-C)."]}